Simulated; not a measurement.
{"formula": "CsLi2BaBr5", "space_group": "P4/mmm", "property": "spin–orbit splittings at the band edges", "method": {"name": "r²SCAN with spin–orbit coupling", "program": "dft", "known_error": "In our tests on 11 semiconductors with no atom heavier than tellurium, r²SCAN's split-off energies were typically 5% under the measured ones (in Carrier and Wei, arXiv:cond-mat/0403409), while its gaps are usually too narrow, and its spin splittings have had only one test against measurement (Sakano et al., arXiv:1205.3005)."}, "notes": ["The bands, and so the gap, were made self-consistent with spin–orbit coupling, with no atom moved.", "The crystal has an inversion, which with time reversal keeps every level twofold, so no band's spins are split.", "Coordinates of k are in the reciprocal axes of the conventional cell.", "The remaining notes are on the crystal's structure and ground state.", "The gap of a halide in r²SCAN+rVV10 is typically 25 to 35% too narrow, by our tests."], "values": {"r²SCAN_gap_without_the_coupling_eV": 4.81, "r²SCAN_gap_with_the_coupling_eV": 4.77, "valence_top_at": "near k = (0.5, 0.46, 0.5)", "conduction_bottom_at": "Γ", "valence_spin_splitting_meV": 0, "valence_spin_splitting_coefficient_α_eV_Å": 0, "conduction_spin_splitting_meV": 0, "conduction_spin_splitting_coefficient_α_eV_Å": 0}, "structure": {"cell": {"a": 5.279, "c": 9.999}, "sites": [["Cs", "1a", 0, 0, 0], ["Li", "2h", 0.5, 0.5, 0.2462], ["Ba", "1b", 0, 0, 0.5], ["Br", "1c", 0.5, 0.5, 0], ["Br", "4i", 0, 0.5, 0.3021]], "relaxed_in": "r²SCAN+rVV10", "starting_structure": "a calculated one from the Alexandria database"}, "ground_state": {"method": "r²SCAN+rVV10", "program": "dft", "energy_above_hull_meV_per_atom": 8, "magnetic_order": "none"}, "notes_on_the_results": {"notes": ["Without the coupling, neither edge is a threefold level that lies clear of the other bands, so no split-off energy is given."]}, "run_times": {"this_property": ["r²SCAN single point, 2 runs (9 atoms): 11 s (36 k-points) and 13 s (150 k-points) on 4 vCPUs (Intel Xeon).", "r²SCAN single point with band energies, 2 runs (9 atoms, 36 k-points): 11 s (bands at 6 k-points) and 15 s (bands at 44 k-points) on 4 vCPUs (Intel Xeon).", "r²SCAN+SOC single point with band energies (9 atoms, 36 k-points, with a search for the band edges over many further k-points): 10 s on 16 vCPUs (Intel Xeon).", "Together these used 6.0 vCPU-minutes."]}}